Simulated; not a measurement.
{"formula": "Ca3Au2Bi3", "space_group": "Cmcm", "property": "Bader charges", "method": {"name": "r²SCAN+rVV10, with Bader's analysis of the density", "program": "our DFT code", "known_error": "In our tests on over 100 crystals, our DFT code's and VASP's mean charges of an element differed by 0.01 e in the median, and by about 0.3 e at most, in perchlorates, where our DFT code's match a calculation with all the electrons."}, "notes": ["Sites are numbered by element in the order of the structure's list, and are given only where an element's atoms differ by 0.05 e or more.", "A Bader charge is not an oxidation state: in a salt it's usually smaller, and in an alloy it also counts how the atoms share the space.", "Our own script averages the atoms' charges, and gives any maximum of the density on a bond between two like atoms of a non-metal or metalloid to those atoms.", "Electrons between the atoms, as in an electride, count as an atom's unless the density has a maximum there.", "The values leave out spin–orbit coupling."], "structure": {"cell": {"a": 4.553, "b": 11.875, "c": 16.236}, "sites": [["Ca", "4c", 0, 0.1782, 0.25], ["Ca", "8f", 0, 0.4265, 0.1048], ["Au", "8f", 0, 0.2572, 0.615], ["Bi", "4c", 0, 0.8975, 0.25], ["Bi", "8f", 0, 0.129, 0.0501]], "relaxed_in": "r²SCAN+rVV10", "starting_structure": "a calculated one from the Alexandria database"}, "values": {"mean_charges_e": {"Ca": 1.4, "Au": -1.03, "Bi": -0.72}, "charges_of_unlike_sites_e": {"Bi1": -0.98, "Bi2": -0.59}, "mean_basin_volumes_Å3": {"Ca": 15.3, "Au": 30.3, "Bi": 37.7}}, "ground_state": {"method": "r²SCAN+rVV10", "program": "our DFT code", "energy_above_hull_meV_per_atom": 96, "magnetic_order": "none"}, "run_times": {"this_property": ["Our DFT code, r²SCAN+rVV10 single point with Bader charges (16 atoms, 216 k-points): 42 s on 16 vCPUs (Intel Xeon)."]}}